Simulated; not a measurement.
{"formula": "NaLi3V4O12", "space_group": "C2", "property": "spin–orbit splittings at the band edges", "method": {"name": "r²SCAN with spin–orbit coupling", "program": "dft", "known_error": "In our tests on 11 semiconductors with no atom heavier than tellurium, r²SCAN's split-off energies were typically 5% under the measured ones (in Carrier and Wei, arXiv:cond-mat/0403409), while its gaps are usually too narrow, and its spin splittings have had only one test against measurement (Sakano et al., arXiv:1205.3005)."}, "notes": ["The bands, and so the gap, were made self-consistent with spin–orbit coupling, with no atom moved.", "Coordinates of k are in the reciprocal axes of the conventional cell.", "The remaining notes are on the crystal's structure and ground state.", "In a chromate or an alkali metal's vanadate, the gap in r²SCAN can be too wide, as four were by 15 to 23% in our tests."], "caution": "The crystal's structure or ground state is in some doubt; see the notes after the results.", "structure": {"cell": {"a": 10.129, "b": 9.09, "c": 5.744, "beta": 110.8}, "sites": [["Na", "2a", 0, 0.0056, 0], ["Li", "2a", 0, 0.3833, 0], ["Li", "2b", 0, 0.1937, 0.5], ["Li", "2b", 0, 0.5157, 0.5], ["V", "4c", 0.2025, 0.6973, 0.9917], ["V", "4c", 0.209, 0.8834, 0.4978], ["O", "4c", 0.1156, 0.3831, 0.3962], ["O", "4c", 0.1236, 0.191, 0.8962], ["O", "4c", 0.1422, 0.8085, 0.7189], ["O", "4c", 0.1477, 0.0511, 0.4339], ["O", "4c", 0.1389, 0.7829, 0.2125], ["O", "4c", 0.1338, 0.5326, 0.9101]], "relaxed_in": "r²SCAN", "starting_structure": "a calculated one from the Materials Project"}, "values": {"r²SCAN_gap_without_the_coupling_eV": 3.42, "r²SCAN_gap_with_the_coupling_eV": 3.42, "valence_top_at": "Γ", "conduction_bottom_at": "near k = (0.75, 0, −0.21)", "valence_spin_splitting_meV": 0, "valence_spin_splitting_coefficient_α_eV_Å": "under 0.05", "conduction_spin_splitting_meV": 1}, "ground_state": {"method": "r²SCAN", "program": "dft", "energy_above_hull_meV_per_atom": 9, "magnetic_order": "none"}, "notes_on_the_results": {"notes": ["Without the coupling, neither edge is a threefold level that lies clear of the other bands, so no split-off energy is given.", "Spins at the valence edge: the band's two branches lie within 1 meV of each other. Near Γ they have no splitting that is linear in k, or one with a coefficient under 0.05 eV Å.", "Spins at the conduction edge: the band's two branches lie 1.2 meV apart. The edge is a valley away from the k-points at which time reversal makes them meet, so it has no linear coefficient.", "The remaining notes are on the crystal's structure and ground state.", "The crystal's relaxation moved far from the starting structure.", "Started from a learned potential's guess instead, DFT relaxes the crystal into another form, with space group C2 and 12.86 Å³ per atom, which is 6 meV per atom lower, and which the energy above the hull doesn't count."]}, "run_times": {"this_property": ["r²SCAN+SOC single point with band energies (20 atoms, 36 k-points, with a search for the band edges over many further k-points): 21 s on 16 vCPUs (AMD EPYC)."]}}